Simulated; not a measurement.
{"formula": "KLiMnN2", "space_group": "C2/m", "property": "altermagnetism and spin splitting", "method": {"name": "r²SCAN", "program": "dft", "known_error": "Its classing of a given order agreed with a second analysis for all 137 antiferromagnets in our tests, so it is as sure as the calculated order and structure."}, "notes": ["In the calculated order, spins are opposed in all of the Mn–Mn pairs at 2.50 Å and in none at 3.30 Å. The real crystal's pattern can be another.", "The remaining notes are on the crystal's structure and ground state.", "r²SCAN can give a metal moments that are too large, or that the real one lacks, and can choose the wrong order."], "caution": "The crystal's structure or ground state is in some doubt; see the notes after the results.", "values": {"is_altermagnet": false, "largest_spin_moment_within_a_sphere_μB": 2.07}, "structure": {"cell": {"a": 10.846, "b": 3.301, "c": 7.569, "beta": 100.84}, "sites": [["K", "4i", 0.1479, 0, 0.1401], ["Li", "4i", 0.1909, 0, 0.5495], ["Mn", "4i", 0.4461, 0, 0.3391], ["N", "4i", 0.1002, 0, 0.7644], ["N", "4i", 0.3858, 0, 0.5555]], "relaxed_in": "r²SCAN", "starting_structure": "a calculated one from the Alexandria database"}, "ground_state": {"method": "r²SCAN", "program": "dft", "energy_above_hull_meV_per_atom": 34, "magnetic_order": "antiferromagnetic"}, "notes_on_the_results": {"notes": ["It isn't an altermagnet, since an inversion takes one spin's atoms to the other's, which makes the two spins' bands the same at every k-point. None of the orders that were searched is one.", "The remaining notes are on the crystal's structure and ground state.", "Without a U, r²SCAN may turn an insulating nitride with moments into a metal: in our tests HSE06 opened a gap of over 0.3 eV in 12 of 40 such metals."]}}